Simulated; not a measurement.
{"formula": "CaScO(BO3)", "space_group": "Pnma", "property": "shifts of the vibrations at Γ with pressure", "method": {"name": "harmonic modes at Γ, from force constants by perturbation theory in r²SCAN, in cells with 2% less and more volume, with the shape and atoms relaxed", "program": "The DFT code, with our own scripts for the modes and their slopes", "known_error": "In our tests on 14 insulators without moments, half of 62 measured slopes, all under 10 cm⁻¹ per GPa, were met within 0.4, and nine in ten within 1.1."}, "notes": ["A Grüneisen parameter is −d ln ν/d ln V, and a slope is that times the frequency over the bulk modulus, both at zero pressure and 0 K.", "In our tests, two codes' Grüneisen parameters differed by up to 0.15 for lines above 170 cm⁻¹, and mostly by up to 0.4 for those from 90 to 150, and none under 90 was compared. For a line near 90 cm⁻¹ that pressure softens fast, they were −5.9 and −4.4.", "Polar modes are taken at their transverse frequencies.", "The remaining notes are on the crystal's structure and ground state.", "The gap in r²SCAN is typically 20 to 30% too narrow, by our tests."], "values": {"highest_mode_slope_cm-1_per_GPa": 5.9, "highest_mode_gruneisen_parameter": 0.52, "least_gruneisen_parameter_of_modes_from_50_cm-1": -0.7, "modes": [{"frequency_cm-1": 85, "symmetry": "Au", "allowed_in": "neither Raman nor infrared", "gruneisen_parameter": -0.6, "slope_cm-1_per_GPa": -0.5, "kinetic_energy_and_motion": "Sc 54%, O 36%"}, {"frequency_cm-1": 97, "symmetry": "B3u", "allowed_in": "infrared", "gruneisen_parameter": 2.6, "slope_cm-1_per_GPa": 2.1, "kinetic_energy_and_motion": "O 49%, Sc 30%, Ca 18%"}, {"frequency_cm-1": 102, "symmetry": "Au", "allowed_in": "neither Raman nor infrared", "gruneisen_parameter": -0.7, "slope_cm-1_per_GPa": -0.6, "kinetic_energy_and_motion": "Ca 51%, O 40%"}, {"frequency_cm-1": 113, "symmetry": "B1u", "allowed_in": "infrared", "gruneisen_parameter": 0.9, "slope_cm-1_per_GPa": 0.9, "kinetic_energy_and_motion": "O 62%, Sc 30%"}, {"frequency_cm-1": 115, "symmetry": "B2g", "allowed_in": "Raman", "gruneisen_parameter": 4.0, "slope_cm-1_per_GPa": 3.8, "kinetic_energy_and_motion": "O 45%, Sc 26%, Ca 26%"}, {"frequency_cm-1": 117, "symmetry": "B1g", "allowed_in": "Raman", "gruneisen_parameter": -0.5, "slope_cm-1_per_GPa": -0.5, "kinetic_energy_and_motion": "Ca 55%, O 40%"}, {"frequency_cm-1": 126, "symmetry": "B3g", "allowed_in": "Raman", "gruneisen_parameter": 0.0, "slope_cm-1_per_GPa": 0.0, "kinetic_energy_and_motion": "Ca 53%, O 45%"}, {"frequency_cm-1": 136, "symmetry": "Ag", "allowed_in": "Raman", "gruneisen_parameter": 0.6, "slope_cm-1_per_GPa": 0.6, "kinetic_energy_and_motion": "Sc 69%, O 26%"}, {"frequency_cm-1": 142, "symmetry": "B2u", "allowed_in": "infrared", "gruneisen_parameter": 1.0, "slope_cm-1_per_GPa": 1.2, "kinetic_energy_and_motion": "Sc 42%, Ca 35%, O 22%"}, {"frequency_cm-1": 161, "symmetry": "B3u", "allowed_in": "infrared", "gruneisen_parameter": 1.4, "slope_cm-1_per_GPa": 1.9, "kinetic_energy_and_motion": "O 48%, Ca 36%"}, {"frequency_cm-1": 163, "symmetry": "Ag", "allowed_in": "Raman", "gruneisen_parameter": 2.4, "slope_cm-1_per_GPa": 3.3, "kinetic_energy_and_motion": "Ca 56%, O 35%"}, {"frequency_cm-1": 167, "symmetry": "B1u", "allowed_in": "infrared", "gruneisen_parameter": 2.3, "slope_cm-1_per_GPa": 3.1, "kinetic_energy_and_motion": "O 44%, Sc 36%"}, {"frequency_cm-1": 185, "symmetry": "Ag", "allowed_in": "Raman", "gruneisen_parameter": 1.24, "slope_cm-1_per_GPa": 1.9, "kinetic_energy_and_motion": "O 58%, Ca 24%; shifts BO₃ groups"}, {"frequency_cm-1": 186, "symmetry": "B3g", "allowed_in": "Raman", "gruneisen_parameter": 1.83, "slope_cm-1_per_GPa": 2.8, "kinetic_energy_and_motion": "O 55%, Sc 17%, Ca 16%; shifts BO₃ groups"}, {"frequency_cm-1": 190, "symmetry": "B2u", "allowed_in": "infrared", "gruneisen_parameter": 3.98, "slope_cm-1_per_GPa": 6.3, "kinetic_energy_and_motion": "O 73%; stretches Sc–O"}, {"frequency_cm-1": 199, "symmetry": "B1g", "allowed_in": "Raman", "gruneisen_parameter": 0.98, "slope_cm-1_per_GPa": 1.6, "kinetic_energy_and_motion": "O 52%, Sc 31%"}, {"frequency_cm-1": 208, "symmetry": "Au", "allowed_in": "neither Raman nor infrared", "gruneisen_parameter": 3.77, "slope_cm-1_per_GPa": 6.5, "kinetic_energy_and_motion": "O 74%, Sc 23%; turns BO₃ groups"}, {"frequency_cm-1": 214, "symmetry": "B3g", "allowed_in": "Raman", "gruneisen_parameter": 3.0, "slope_cm-1_per_GPa": 5.3, "kinetic_energy_and_motion": "Sc 78%, O 15%; stretches Sc–O"}, {"frequency_cm-1": 216, "symmetry": "Ag", "allowed_in": "Raman", "gruneisen_parameter": 1.78, "slope_cm-1_per_GPa": 3.2, "kinetic_energy_and_motion": "O 47%, Ca 40%"}, {"frequency_cm-1": 220, "symmetry": "B1g", "allowed_in": "Raman", "gruneisen_parameter": 3.38, "slope_cm-1_per_GPa": 6.2, "kinetic_energy_and_motion": "Sc 62%, O 36%; stretches Sc–O"}, {"frequency_cm-1": 220, "symmetry": "B2g", "allowed_in": "Raman", "gruneisen_parameter": 1.57, "slope_cm-1_per_GPa": 2.9, "kinetic_energy_and_motion": "Ca 49%, Sc 30%, O 19%"}, {"frequency_cm-1": 226, "symmetry": "B3u", "allowed_in": "infrared", "gruneisen_parameter": 1.1, "slope_cm-1_per_GPa": 2.1, "kinetic_energy_and_motion": "Sc 43%, Ca 40%, O 16%"}, {"frequency_cm-1": 228, "symmetry": "B1u", "allowed_in": "infrared", "gruneisen_parameter": 2.48, "slope_cm-1_per_GPa": 4.7, "kinetic_energy_and_motion": "Ca 62%, O 24%"}, {"frequency_cm-1": 244, "symmetry": "Au", "allowed_in": "neither Raman nor infrared", "gruneisen_parameter": 2.32, "slope_cm-1_per_GPa": 4.7, "kinetic_energy_and_motion": "O 81%, B 17%; shifts BO₃ groups"}, {"frequency_cm-1": 252, "symmetry": "B1g", "allowed_in": "Raman", "gruneisen_parameter": 2.27, "slope_cm-1_per_GPa": 4.8, "kinetic_energy_and_motion": "O 85%; turns BO₃ groups"}, {"frequency_cm-1": 264, "symmetry": "B1u", "allowed_in": "infrared", "gruneisen_parameter": 1.42, "slope_cm-1_per_GPa": 3.1, "kinetic_energy_and_motion": "Ca 41%, O 34%, Sc 22%"}, {"frequency_cm-1": 265, "symmetry": "B2u", "allowed_in": "infrared", "gruneisen_parameter": 1.99, "slope_cm-1_per_GPa": 4.4, "kinetic_energy_and_motion": "O 99%; turns BO₃ groups"}, {"frequency_cm-1": 266, "symmetry": "B3g", "allowed_in": "Raman", "gruneisen_parameter": 1.91, "slope_cm-1_per_GPa": 4.2, "kinetic_energy_and_motion": "O 97%; turns BO₃ groups"}, {"frequency_cm-1": 266, "symmetry": "B2g", "allowed_in": "Raman", "gruneisen_parameter": 0.96, "slope_cm-1_per_GPa": 2.1, "kinetic_energy_and_motion": "Ca 42%, O 34%, Sc 16%"}, {"frequency_cm-1": 273, "symmetry": "B2g", "allowed_in": "Raman", "gruneisen_parameter": 1.09, "slope_cm-1_per_GPa": 2.5, "kinetic_energy_and_motion": "O 39%, Sc 33%, Ca 25%"}, {"frequency_cm-1": 289, "symmetry": "Ag", "allowed_in": "Raman", "gruneisen_parameter": 1.97, "slope_cm-1_per_GPa": 4.7, "kinetic_energy_and_motion": "O 53%, Ca 41%"}, {"frequency_cm-1": 296, "symmetry": "B2u", "allowed_in": "infrared", "gruneisen_parameter": 1.22, "slope_cm-1_per_GPa": 3.0, "kinetic_energy_and_motion": "O 60%, Ca 34%"}, {"frequency_cm-1": 297, "symmetry": "Au", "allowed_in": "neither Raman nor infrared", "gruneisen_parameter": 1.27, "slope_cm-1_per_GPa": 3.1, "kinetic_energy_and_motion": "O 62%, Ca 35%"}, {"frequency_cm-1": 302, "symmetry": "B3u", "allowed_in": "infrared", "gruneisen_parameter": 1.8, "slope_cm-1_per_GPa": 4.5, "kinetic_energy_and_motion": "O 38%, Sc 34%, Ca 25%"}, {"frequency_cm-1": 303, "symmetry": "B1g", "allowed_in": "Raman", "gruneisen_parameter": 1.02, "slope_cm-1_per_GPa": 2.6, "kinetic_energy_and_motion": "O 69%, Ca 24%"}, {"frequency_cm-1": 304, "symmetry": "B3g", "allowed_in": "Raman", "gruneisen_parameter": 1.12, "slope_cm-1_per_GPa": 2.8, "kinetic_energy_and_motion": "O 70%, Ca 26%; turns BO₃ groups"}, {"frequency_cm-1": 307, "symmetry": "B1u", "allowed_in": "infrared", "gruneisen_parameter": 2.3, "slope_cm-1_per_GPa": 5.9, "kinetic_energy_and_motion": "O 46%, Ca 39%"}, {"frequency_cm-1": 311, "symmetry": "B2g", "allowed_in": "Raman", "gruneisen_parameter": 1.19, "slope_cm-1_per_GPa": 3.1, "kinetic_energy_and_motion": "Ca 41%, O 28%, Sc 24%"}, {"frequency_cm-1": 325, "symmetry": "B3u", "allowed_in": "infrared", "gruneisen_parameter": 2.41, "slope_cm-1_per_GPa": 6.5, "kinetic_energy_and_motion": "Ca 53%, O 39%"}, {"frequency_cm-1": 332, "symmetry": "Ag", "allowed_in": "Raman", "gruneisen_parameter": 1.74, "slope_cm-1_per_GPa": 4.8, "kinetic_energy_and_motion": "O 49%, Ca 29%, Sc 17%"}, {"frequency_cm-1": 335, "symmetry": "B2g", "allowed_in": "Raman", "gruneisen_parameter": 1.77, "slope_cm-1_per_GPa": 5.0, "kinetic_energy_and_motion": "O 81%"}, {"frequency_cm-1": 355, "symmetry": "B1u", "allowed_in": "infrared", "gruneisen_parameter": 1.08, "slope_cm-1_per_GPa": 3.2, "kinetic_energy_and_motion": "O 66%, Sc 21%; stretches Sc–O"}, {"frequency_cm-1": 355, "symmetry": "B3u", "allowed_in": "infrared", "gruneisen_parameter": 1.82, "slope_cm-1_per_GPa": 5.4, "kinetic_energy_and_motion": "O 78%; stretches Sc–O"}, {"frequency_cm-1": 367, "symmetry": "Ag", "allowed_in": "Raman", "gruneisen_parameter": 0.79, "slope_cm-1_per_GPa": 2.4, "kinetic_energy_and_motion": "O 62%, Sc 33%; stretches Sc–O"}, {"frequency_cm-1": 404, "symmetry": "B2u", "allowed_in": "infrared", "gruneisen_parameter": 1.84, "slope_cm-1_per_GPa": 6.2, "kinetic_energy_and_motion": "O 85%; stretches Sc–O"}, {"frequency_cm-1": 405, "symmetry": "B2g", "allowed_in": "Raman", "gruneisen_parameter": 0.98, "slope_cm-1_per_GPa": 3.3, "kinetic_energy_and_motion": "O 92%; stretches Sc–O"}, {"frequency_cm-1": 405, "symmetry": "Au", "allowed_in": "neither Raman nor infrared", "gruneisen_parameter": 1.82, "slope_cm-1_per_GPa": 6.2, "kinetic_energy_and_motion": "O 86%; stretches Sc–O"}, {"frequency_cm-1": 446, "symmetry": "B1g", "allowed_in": "Raman", "gruneisen_parameter": 1.3, "slope_cm-1_per_GPa": 4.8, "kinetic_energy_and_motion": "O 96%; stretches Sc–O"}, {"frequency_cm-1": 446, "symmetry": "B3g", "allowed_in": "Raman", "gruneisen_parameter": 1.3, "slope_cm-1_per_GPa": 4.8, "kinetic_energy_and_motion": "O 96%; stretches Sc–O"}, {"frequency_cm-1": 450, "symmetry": "B2g", "allowed_in": "Raman", "gruneisen_parameter": 0.86, "slope_cm-1_per_GPa": 3.2, "kinetic_energy_and_motion": "Sc 57%, O 31%; stretches Sc–O"}, {"frequency_cm-1": 453, "symmetry": "Ag", "allowed_in": "Raman", "gruneisen_parameter": 1.01, "slope_cm-1_per_GPa": 3.8, "kinetic_energy_and_motion": "Sc 56%, O 42%; stretches Sc–O"}, {"frequency_cm-1": 479, "symmetry": "B1u", "allowed_in": "infrared", "gruneisen_parameter": 0.75, "slope_cm-1_per_GPa": 3.0, "kinetic_energy_and_motion": "O 82%; stretches Sc–O"}, {"frequency_cm-1": 499, "symmetry": "B3u", "allowed_in": "infrared", "gruneisen_parameter": 0.64, "slope_cm-1_per_GPa": 2.7, "kinetic_energy_and_motion": "O 81%; stretches Sc–O"}, {"frequency_cm-1": 515, "symmetry": "B3u", "allowed_in": "infrared", "gruneisen_parameter": 0.85, "slope_cm-1_per_GPa": 3.6, "kinetic_energy_and_motion": "O 76%, Sc 20%; stretches Sc–O"}, {"frequency_cm-1": 542, "symmetry": "Ag", "allowed_in": "Raman", "gruneisen_parameter": 0.94, "slope_cm-1_per_GPa": 4.2, "kinetic_energy_and_motion": "O 99%"}, {"frequency_cm-1": 546, "symmetry": "B2g", "allowed_in": "Raman", "gruneisen_parameter": 1.08, "slope_cm-1_per_GPa": 4.9, "kinetic_energy_and_motion": "O 97%; stretches Sc–O"}, {"frequency_cm-1": 566, "symmetry": "B1u", "allowed_in": "infrared", "gruneisen_parameter": 0.9, "slope_cm-1_per_GPa": 4.2, "kinetic_energy_and_motion": "O 73%, Sc 19%; stretches Sc–O"}, {"frequency_cm-1": 609, "symmetry": "B2g", "allowed_in": "Raman", "gruneisen_parameter": 0.47, "slope_cm-1_per_GPa": 2.4, "kinetic_energy_and_motion": "O 89%; bends BO₃ groups"}, {"frequency_cm-1": 609, "symmetry": "B3u", "allowed_in": "infrared", "gruneisen_parameter": 0.52, "slope_cm-1_per_GPa": 2.7, "kinetic_energy_and_motion": "O 92%; bends BO₃ groups"}, {"frequency_cm-1": 619, "symmetry": "Ag", "allowed_in": "Raman", "gruneisen_parameter": 0.51, "slope_cm-1_per_GPa": 2.6, "kinetic_energy_and_motion": "O 91%; bends BO₃ groups"}, {"frequency_cm-1": 621, "symmetry": "B1u", "allowed_in": "infrared", "gruneisen_parameter": 0.49, "slope_cm-1_per_GPa": 2.6, "kinetic_energy_and_motion": "O 91%; bends BO₃ groups"}, {"frequency_cm-1": 636, "symmetry": "Ag", "allowed_in": "Raman", "gruneisen_parameter": 0.64, "slope_cm-1_per_GPa": 3.4, "kinetic_energy_and_motion": "O 87%; bends BO₃ groups"}, {"frequency_cm-1": 639, "symmetry": "B3u", "allowed_in": "infrared", "gruneisen_parameter": 0.48, "slope_cm-1_per_GPa": 2.5, "kinetic_energy_and_motion": "O 90%; bends BO₃ groups"}, {"frequency_cm-1": 641, "symmetry": "B2g", "allowed_in": "Raman", "gruneisen_parameter": 0.6, "slope_cm-1_per_GPa": 3.2, "kinetic_energy_and_motion": "O 89%; bends BO₃ groups"}, {"frequency_cm-1": 642, "symmetry": "B1u", "allowed_in": "infrared", "gruneisen_parameter": 0.57, "slope_cm-1_per_GPa": 3.0, "kinetic_energy_and_motion": "O 87%; bends BO₃ groups"}, {"frequency_cm-1": 718, "symmetry": "Au", "allowed_in": "neither Raman nor infrared", "gruneisen_parameter": -0.19, "slope_cm-1_per_GPa": -1.2, "kinetic_energy_and_motion": "B 79%, O 21%; bends BO₃ groups"}, {"frequency_cm-1": 718, "symmetry": "B1g", "allowed_in": "Raman", "gruneisen_parameter": -0.19, "slope_cm-1_per_GPa": -1.1, "kinetic_energy_and_motion": "B 79%, O 21%; bends BO₃ groups"}, {"frequency_cm-1": 718, "symmetry": "B3g", "allowed_in": "Raman", "gruneisen_parameter": -0.2, "slope_cm-1_per_GPa": -1.2, "kinetic_energy_and_motion": "B 79%, O 21%; bends BO₃ groups"}, {"frequency_cm-1": 718, "symmetry": "B2u", "allowed_in": "infrared", "gruneisen_parameter": -0.2, "slope_cm-1_per_GPa": -1.2, "kinetic_energy_and_motion": "B 79%, O 21%; bends BO₃ groups"}, {"frequency_cm-1": 951, "symmetry": "B2g", "allowed_in": "Raman", "gruneisen_parameter": 0.53, "slope_cm-1_per_GPa": 4.2, "kinetic_energy_and_motion": "O 99%; stretches B–O symmetrically"}, {"frequency_cm-1": 953, "symmetry": "Ag", "allowed_in": "Raman", "gruneisen_parameter": 0.55, "slope_cm-1_per_GPa": 4.3, "kinetic_energy_and_motion": "O 100%; stretches B–O symmetrically"}, {"frequency_cm-1": 953, "symmetry": "B3u", "allowed_in": "infrared", "gruneisen_parameter": 0.55, "slope_cm-1_per_GPa": 4.4, "kinetic_energy_and_motion": "O 99%; stretches B–O symmetrically"}, {"frequency_cm-1": 955, "symmetry": "B1u", "allowed_in": "infrared", "gruneisen_parameter": 0.57, "slope_cm-1_per_GPa": 4.5, "kinetic_energy_and_motion": "O 99%; stretches B–O symmetrically"}, {"frequency_cm-1": 1234, "symmetry": "B1u", "allowed_in": "infrared", "gruneisen_parameter": 0.82, "slope_cm-1_per_GPa": 8.4, "kinetic_energy_and_motion": "B 77%, O 23%; stretches B–O antisymmetrically"}, {"frequency_cm-1": 1236, "symmetry": "Ag", "allowed_in": "Raman", "gruneisen_parameter": 0.82, "slope_cm-1_per_GPa": 8.5, "kinetic_energy_and_motion": "B 77%, O 23%; stretches B–O antisymmetrically"}, {"frequency_cm-1": 1248, "symmetry": "B3u", "allowed_in": "infrared", "gruneisen_parameter": 0.33, "slope_cm-1_per_GPa": 3.5, "kinetic_energy_and_motion": "B 74%, O 25%; stretches B–O antisymmetrically"}, {"frequency_cm-1": 1301, "symmetry": "Ag", "allowed_in": "Raman", "gruneisen_parameter": 0.32, "slope_cm-1_per_GPa": 3.5, "kinetic_energy_and_motion": "B 73%, O 27%; stretches B–O antisymmetrically"}, {"frequency_cm-1": 1315, "symmetry": "B1u", "allowed_in": "infrared", "gruneisen_parameter": 0.31, "slope_cm-1_per_GPa": 3.4, "kinetic_energy_and_motion": "B 71%, O 29%; stretches B–O antisymmetrically"}, {"frequency_cm-1": 1328, "symmetry": "B2g", "allowed_in": "Raman", "gruneisen_parameter": 0.56, "slope_cm-1_per_GPa": 6.2, "kinetic_energy_and_motion": "B 72%, O 28%; stretches B–O antisymmetrically"}, {"frequency_cm-1": 1331, "symmetry": "B3u", "allowed_in": "infrared", "gruneisen_parameter": 0.78, "slope_cm-1_per_GPa": 8.6, "kinetic_energy_and_motion": "B 71%, O 28%; stretches B–O antisymmetrically"}, {"frequency_cm-1": 1363, "symmetry": "B2g", "allowed_in": "Raman", "gruneisen_parameter": 0.52, "slope_cm-1_per_GPa": 5.9, "kinetic_energy_and_motion": "B 71%, O 29%; stretches B–O antisymmetrically"}], "bulk_modulus_GPa": 120, "percent_change_of_axes_for_1_percent_of_volume": {"a": 0.2, "b": 0.39, "c": 0.41}}, "structure": {"cell": {"a": 10.273, "b": 3.349, "c": 9.386}, "sites": [["Ca", "4c", 0.089, 0.25, 0.1563], ["Sc", "4c", 0.1085, 0.25, 0.5733], ["B", "4c", 0.1967, 0.25, 0.8649], ["O", "4c", 0.0028, 0.25, 0.3839], ["O", "4c", 0.0636, 0.25, 0.8751], ["O", "4c", 0.2577, 0.25, 0.7339], ["O", "4c", 0.2682, 0.25, 0.9897]], "relaxed_in": "r²SCAN", "starting_structure": "a measured one from the Crystallography Open Database"}, "ground_state": {"method": "r²SCAN", "program": "dft", "energy_above_hull_meV_per_atom": 0, "magnetic_order": "none"}, "notes_on_the_results": {"notes": ["A separate calculation of its harmonic spectrum, by frozen waves, found no imaginary mode at its own wavevectors."]}, "run_times": {"this_property": ["r²SCAN relaxation in a fixed cell, 6 runs (28 atoms, 126 k-points): from 12 s (2 steps) to 25 s (5 steps) on 16 vCPUs (AMD EPYC), summing to 2.0 min.", "r²SCAN DFPT Γ-point phonons with their ground state, 3 runs (28 atoms, 32 k-points): 44 to 48 s each on 16 vCPUs (AMD EPYC), summing to 2.3 min.", "Together these used 69 vCPU-minutes."]}}